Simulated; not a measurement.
{"formula": "FeCo", "space_group": "Pm-3m", "property": "dilute substitutional solute", "of": {"solute": "Al"}, "method": {"name": "r²SCAN supercell, relaxed in a fixed cell and corrected for its strain", "program": "dft", "known_error": "In pure non-magnetic metals, plain r²SCAN missed 22 measured heats of solution by 0.13 eV on average and up to 0.5, 32 changes of volume by 0.6 Å³ and up to 3.8, with transition metals' the worst, and 18 bindings with a vacancy by 0.07 eV and up to 0.2, and all three heats at saturation were 0.3 to 0.7 eV too high; no compound was checked; no magnet was checked in this functional."}, "notes": ["One atom of Al took the place of one of Fe or Co in a ferromagnetic supercell of 64 atoms that repeats every 9.8 Å, and the atoms were relaxed in the fixed cell. Each of two unlike sites was calculated.", "No site between the atoms was calculated. Each relaxation kept its starting symmetry, so a lower form with less would have been missed. Zero-point motion and the entropy of vibrations are left out.", "The remaining notes are on the crystal's structure and ground state.", "r²SCAN can give a metal moments that are too large, or that the real one lacks, and can choose the wrong order."], "values": {"replaces": "Fe", "heat_of_solution_from_its_element_eV": -1.13, "chemical_potential_of_the_replaced_atom_for_that_heat_from_its_element_eV": -0.43, "heat_of_solution_at_saturation_eV": 0.03, "change_of_volume_Å3_per_solute_atom": 0.3}, "structure": {"cell": {"a": 2.838}, "sites": [["Fe", "1a", 0, 0, 0], ["Co", "1b", 0.5, 0.5, 0.5]], "relaxed_in": "r²SCAN", "starting_structure": "a measured one from the Crystallography Open Database"}, "ground_state": {"method": "r²SCAN", "program": "dft", "energy_above_hull_meV_per_atom": 0, "magnetic_order": "ferromagnetic"}, "notes_on_the_results": {"notes": ["Its heat of solution on Fe is −1.13 eV, counted from fcc Al (space group Fm-3m), so dissolving it gives off heat. That is for the growth of the host that favours the solute most, with a chemical potential, counted from the element at 0 K, of −0.43 eV for Fe, in equilibrium with solid Fe₃Co₄ from Alexandria. It would be 0.17 eV on Co, in the growth that favours each. At saturation the heat on Fe is 0.03 eV, with chemical potentials, counted from the elements at 0 K, of −0.84 eV for Al and −0.11 eV for Fe, in equilibrium with solid Fe₃Co₄Al from Alexandria. With little or no cost even then, it may dissolve far beyond the dilute limit, or form a compound that isn't listed.", "Relaxing moves the nearest atoms: 8 Co by 0.03 Å outwards on average; 6 Fe by 0.01 Å inwards on average. By the cell's stress and the host's bulk modulus, each atom of Al would swell the crystal by 0.3 Å³, or 3% of a mean atom's volume. The Al has next to no moment. It changes the crystal's net moment by −4.07 μB."]}, "run_times": {"this_property": ["Choice of a supercell: 4 s on 16 vCPUs (AMD EPYC).", "r²SCAN single point, 3 runs (2 atoms, 6,912 k-points, spin-polarised): 5 to 9 s each on 4 vCPUs (AMD EPYC), summing to 22 s.", "r²SCAN single point, 2 runs (64 atoms, 6×6×6 k-mesh, spin-polarised): 88 s to 1.8 min each on 16 vCPUs (AMD EPYC).", "r²SCAN relaxation in a fixed cell, 4 runs (64 atoms, 3×3×3 k-mesh, spin-polarised, 4 steps): 33 to 55 s each on 16 vCPUs (AMD EPYC), summing to 2.9 min.", "Together these used 1.7 vCPU-hours.", "Its runs, timed or not, include those on the perfect crystal, but not any shared ones behind its elements' energies and its competing phases."]}}